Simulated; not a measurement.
{"formula": "Y2ZrIr2In3", "space_group": "Amm2", "property": "relaxed structure and formation energy", "method": {"name": "r²SCAN", "program": "dft", "known_error": "On alloys and other crystals with few anions or none in our tests, it missed measured formation enthalpies by 0.05 eV per atom and volumes by 1.5% on average. Its competing phases and elements may have used any of our builds. Put on one zero, their energies agreed within 0.13 meV per atom in nine of ten, but about one magnetic run in fifty ended in another state."}, "notes": ["A learned potential took the relaxation's first steps, and DFT finished it. No distortion of lower symmetry was looked for, except any that an order of spins or orbitals brings, so the crystal may be unstable against one.", "The values with spin–orbit coupling rest on a further run, with no atom moved. All the others leave it out.", "The hull is built from a list of measured and predicted phases of these elements, in the same method. Most of those were relaxed by a learned potential and then loosely by DFT, which in a few left the potential's cell as it was.", "In our tests the cohesive energies of 22 transition metals missed by 0.4 eV per atom on average, and a compound carries its elements' errors in proportion.", "The states at the Fermi level are averaged over about 0.1 eV.", "A label such as In1 counts that element's sites, in the structure's order.", "Our list of phases has no other structure of this formula, so none was compared."], "values": {"formation_energy_eV_per_atom": -0.731, "energy_above_hull_meV_per_atom": 64, "cohesive_energy_eV_per_atom": 5.15, "band_gap_eV": 0.0, "states_at_fermi_level_per_eV_per_atom": 0.53, "unenhanced_sommerfeld_coefficient_mJ_per_K2_per_mol_of_atoms": 1.25, "density_g_per_cm3": 9.42, "volume_Å3_per_atom": 21.99, "magnetic_order": "none", "formation_energy_with_spin_orbit_eV_per_atom": -0.724, "band_gap_with_spin_orbit_eV": 0.0, "states_at_fermi_level_with_spin_orbit_per_eV_per_atom": 0.54, "dimensions_of_bonding": 3, "is_polar": true, "nearest_neighbours_Å": {"Zr–Ir": 2.74, "Ir–In": 2.91, "Y–Ir": 2.94}, "neighbours": {"Y": "4 Ir at 2.94 Å, 6 In (2 at 3.17, 2 at 3.27 and 2 at 3.33 Å) and 2 Y at 3.52 Å", "Zr": "4 Ir at 2.74 Å, 6 In (2 at 3.12 and 4 at 3.31 Å) and 2 Zr at 3.52 Å", "Ir": "2 Zr at 2.74 Å, 3 In (2 at 2.91 and 1 at 3.16 Å) and 4 Y at 2.94 Å", "In1": "2 Ir at 2.91 Å, 4 In (2 at 3.08 and 2 at 3.52 Å), 2 Zr at 3.12 Å and 4 Y at 3.27 Å", "In2": "2 Ir at 2.91 and 3.16 Å, 4 In (1 at 2.99, 1 at 3.08 and 2 at 3.52 Å), 4 Y (2 at 3.17 and 2 at 3.33 Å) and 2 Zr at 3.31 Å"}, "shortest_distances_of_other_pairs_Å": {"Ir–Ir": 3.52, "Y–Zr": 3.88}, "lowest_mixture_of_other_formulas": [{"formula": "Y3IrIn5", "space_group": "P-62m", "share_of_atoms": 0.375, "formation_energy_eV_per_atom": -0.704, "structure_is_from": "Alexandria"}, {"formula": "Y3Ir2In4", "space_group": "P-6", "share_of_atoms": 0.375, "formation_energy_eV_per_atom": -0.767, "structure_is_by_analogy": true}, {"formula": "ZrIr", "space_group": "Cmcm", "share_of_atoms": 0.25, "formation_energy_eV_per_atom": -0.972, "structure_is_from": "the Materials Project"}], "energy_above_that_mixture_meV_per_atom": 64}, "structure": {"cell": {"a": 3.517, "b": 13.088, "c": 7.641}, "sites": [["Y", "4d", 0, 0.2101, 0], ["Zr", "2a", 0, 0, 0.3582], ["Ir", "4e", 0.5, 0.1557, 0.2942], ["In", "2b", 0.5, 0, 0.0217], ["In", "4e", 0.5, 0.1143, 0.6686]], "relaxed_in": "r²SCAN", "before_relaxation": {"source": "a calculated one from the Open Quantum Materials Database", "space_group": "Amm2", "cell": {"a": 3.521, "b": 13.144, "c": 7.703}, "sites": [["Y", "4d", 0, 0.2094, 0], ["Zr", "2a", 0, 0, 0.3633], ["Ir", "4e", 0.5, 0.1575, 0.2946], ["In", "2b", 0.5, 0, 0.0265], ["In", "4e", 0.5, 0.1147, 0.6698]]}}, "notes_on_the_results": {"notes": ["The formation energy is relative to hcp Y (ferromagnetic in r²SCAN, unlike the real metal; the moments lower that metal by about 40 meV per Y atom), ω-Zr (lower in r²SCAN than its usual form), fcc Ir and tetragonal In.", "No lower state came from starting with parallel or opposed spins."]}, "run_times": {"relaxation_and_ground_state": ["The learned potential PET-MAD, first guess at the structure, which DFT may not use (8 atoms): 9 s on 4 vCPUs (AMD EPYC).", "r²SCAN single point, 9 runs (8 atoms): from 12 s (192 k-points, light settings) to 34 s (528 k-points) on 4 vCPUs (AMD EPYC), summing to 3.0 min.", "r²SCAN single point, 4 runs (16 atoms, spin-polarised, light settings): from 17 s to 34 s (both of those: 90 k-points) on 16 vCPUs, summing to 90 s.", "r²SCAN relaxation, 2 runs (8 atoms): 13 s (210 k-points, 5 steps) and 16 s (528 k-points, 4 steps) on 16 vCPUs (AMD EPYC).", "r²SCAN single point with band energies (8 atoms, 240 k-points, bands at 226 k-points): 19 s on 16 vCPUs (AMD EPYC).", "r²SCAN single point with density of states (8 atoms, 128 k-points, 1,024-point k-mesh for the density of states): 14 s on 16 vCPUs (AMD EPYC).", "r²SCAN+SOC single point with density of states (8 atoms, 128 k-points, 1,024-point k-mesh for the density of states): 40 s on 16 vCPUs (AMD EPYC).", "Together these used 64 vCPU-minutes."]}}